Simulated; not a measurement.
{"step": "Si–Si + H₂ → Si–H + H–Si", "site": "a vacancy of O", "place": "1.4 Å into the Si from interface 1, Si(001) under SiO₂", "stack": "SiO₂ on Si(001) (model 2)", "series": ["the reactions of one O vacancy (at O238, a vacancy of O) in a stack of SiO₂ on Si(001) (model 2), by the reagent"], "model": "The clean cell has 257 atoms and is 12.2 × 12.2 Å in the plane. It repeats 18 Å of Si and 12 Å of amorphous SiO₂, with no vacuum. In the plane the Si has r²SCAN's lattice constant (a = 5.444 Å). The film is one small, fully bonded network of about 2.2 g/cm³, which stands in for the glass. The channel's atoms with one, two and three bonds to O number 5, 4 and 3 at interface 1, and 3, 4 and 5 at interface 2. The cell is one of 48 networks that were annealed by switching bonds under a model of springs, with six H atoms on chosen sorts of site. The learned potential PET-MAD relaxed the lowest, and r²SCAN chose among eight for a low energy, a clean gap, a small field in the channel and a usual density. The cell was aged until 47 anneals and pushes with PET-MAD proposed nothing that r²SCAN put 0.01 eV lower. r²SCAN then relaxed its atoms and its period. A real interface has many local structures, and this is only one.", "method": "Plane-wave PAW DFT in our DFT code, with waves that fade out about a cutoff of 510 eV and end at 561, the one k-point (¼, ¼, ¼) and 0.01 eV of Gaussian smearing. A model of springs sketched routes for this step, with its possible partners and the sides from which they meet. A learned potential followed those, and proposed 2 routes. The meta-GGA r²SCAN took a single point at each one's top, and relaxed the ends of each, with all atoms free in a fixed lattice. It ran a climbing-image nudged elastic band of five inner images on 1 of them. The screened hybrid HSE06 then relaxed that route's ends and band again. The values in the double range-separated hybrid HISS are single points on HSE06's structures. The values in r²SCAN+rVV10 and the GGA RPBE are single points on r²SCAN's structures. The periodic images of each stage's fitted dipole are removed by this study's own model of layered dielectrics. Every functional's start, top and end were solved with a search for lower electronic states. This is one step at one site of one model, and another mechanism can be lower. The energies have no vibrations, tunnelling or temperature.", "known_errors": "Against 10 measured activation energies of H₂'s reaction with dangling bonds and of the H's loss, with zero-point terms, HSE06 was 0.35 eV off on average (16% of their size). That missed our marks, but beat predicting no change between like cases. The others' mean misses were: HISS 0.36 eV (17%), r²SCAN 0.39 eV (18%). At the Si and Ge of a channel, its barriers counted from H₂ in the gas were on average 0.33 eV too low (21%), and its energies to free an H atom 0.48 eV too high (18%). Some of the measured barriers count from H₂ dissolved in the oxide, which could move that first error by 0.1 eV (6%) either way. Those are all in Si, SiGe, SiC or SiO₂, and no other material's, passivant's or step's energy was checked. In 162 cases drawn at random, a wider search from another seed found a top over 0.1 eV lower in r²SCAN for 11, by up to 1.05 eV (65% of its barrier). In 124 cases, VASP's r²SCAN barrier on the same structures differed by 0.01 eV on average (0.9%). A site alone was relaxed once from the clean stack's structure, with no search for lower forms. ", "notes": ["In HSE06 and r²SCAN an atom over 5 Å away moves by over 0.4 Å between the ends, so the energies may include a change in the stack itself.", "In r²SCAN another route's start, with the reactants placed otherwise, lies 0.14 eV under this one's, so the barrier from there is that much higher."], "conventions": "The reaction energy is the end's less the start's. Each is this route's own local minimum, with the reactants or the products side by side, and their lowest form can lie well under it. Atoms keep their numbers in the clean stack, but for added ones and the site's own H, which follow those, and z runs across the layers. Each near atom is given in one periodic image, so a bond may cross the cell's edge. An IAO charge is an atom's charge in our DFT code's intrinsic atomic orbitals.", "bonds_in_HSE06": {"broken": ["Si5–Si128", "H258–H259"], "formed": ["Si5–H259", "Si128–H258"]}, "barrier_eV": {"HSE06": 2.16, "HISS": 2.35, "r²SCAN": 2.08, "r²SCAN+rVV10": 2.08, "RPBE": 2.01}, "reverse_barrier_eV": {"HSE06": 1.9, "HISS": 2.16, "r²SCAN": 1.79, "r²SCAN+rVV10": 1.77, "RPBE": 1.68}, "reaction_energy_eV": {"HSE06": 0.26, "HISS": 0.19, "r²SCAN": 0.29, "r²SCAN+rVV10": 0.3, "RPBE": 0.34}, "eV over the neutral site alone and H₂ in the gas": {"start": {"HSE06": 0.18, "HISS": 0.14, "r²SCAN": 0.11, "r²SCAN+rVV10": 0.01, "RPBE": 0.43}, "top": {"HSE06": 2.34, "HISS": 2.5, "r²SCAN": 2.19, "r²SCAN+rVV10": 2.09, "RPBE": 2.44}, "end": {"HSE06": 0.44, "HISS": 0.34, "r²SCAN": 0.4, "r²SCAN+rVV10": 0.31, "RPBE": 0.76}}, "agreement_of_the_functionals": {"spread_of_the_barrier": "0.34 eV, or 16% of HSE06's barrier", "all_give_the_reaction_energy_one_sign": true}, "paths": {"HSE06": {"distance_along_it_angstrom": [0.0, 1.67, 3.6, 5.28, 7.3, 8.67, 9.99], "uncorrected_energy_eV": [0.0, 0.1, 2.16, 0.6, 0.27, 0.31, 0.26], "lengths_angstrom": {"Si5–Si128": [2.45, 2.46, 2.89, 3.45, 3.48, 3.46, 3.47], "Si5–H259": [3.15, 2.85, 1.67, 1.49, 1.48, 1.48, 1.48], "Si128–H258": [3.54, 2.76, 1.78, 1.49, 1.49, 1.49, 1.49], "H258–H259": [0.74, 0.74, 1.14, 1.99, 2.08, 2.11, 2.11]}}, "r²SCAN": {"distance_along_it_angstrom": [0.0, 1.12, 2.29, 3.63, 4.9, 6.27, 7.73], "uncorrected_energy_eV": [0.0, 0.05, 0.34, 2.08, 0.8, 0.44, 0.29], "lengths_angstrom": {"Si5–Si128": [2.46, 2.46, 2.53, 2.9, 3.4, 3.58, 3.48], "Si5–H259": [3.15, 3.05, 2.58, 1.68, 1.5, 1.47, 1.48], "Si128–H258": [3.5, 2.96, 2.46, 1.79, 1.49, 1.5, 1.5], "H258–H259": [0.74, 0.74, 0.75, 1.13, 1.96, 1.96, 2.1]}}}, "hydrogen's_vibrations_in_r²SCAN": {"moving_atoms_with_all_others_held": ["H258", "H259"], "harmonic_modes_per_cm": {"start": [175, 224, 302, 424, 500, 4413], "top": ["1167i", 596, 991, 1009, 1419, 1461], "end": [536, 658, 689, 943, 2089, 2139], "H₂ in the gas": [4437]}, "zero_point_energy_to_add_eV": {"barrier": {"H": -0.035, "D": -0.025}, "top_over_H₂_in_the_gas": {"H": 0.06, "D": 0.05}, "reverse_barrier": {"H": -0.098, "D": -0.069}, "reaction_energy": {"H": 0.063, "D": 0.045}}}, "rates": {"about": "Estimates as (kT/h) exp(−barrier/kT), with any zero-point term above, and with no entropy or tunnelling. They are for atoms that already lie as at that end, so the supply of a reactant isn't in them. A barrier under 0.15 eV has none, nor has a path with no top between its ends, or an end that is held or that lies over a dip. The isotope ratio is from the harmonic partition functions of the modes above. An error of 0.1 eV is a factor of 18 at 125 °C, and of 6 at 400 °C.", "forward at 125 °C": {"log10_per_second": {"HSE06": -14.0, "HISS": -16.4, "r²SCAN": -13.0, "r²SCAN+rVV10": -13.0, "RPBE": -12.1}, "spread_in_decades": 4.3, "rate_over_that_with_D_for_every_moving_H": 2.9}, "forward at 400 °C": {"log10_per_second": {"HSE06": -2.8, "HISS": -4.2, "r²SCAN": -2.2, "r²SCAN+rVV10": -2.2, "RPBE": -1.6}, "spread_in_decades": 2.6, "rate_over_that_with_D_for_every_moving_H": 2.4}, "reverse at 125 °C": {"log10_per_second": {"HSE06": -9.9, "HISS": -13.2, "r²SCAN": -8.5, "r²SCAN+rVV10": -8.2, "RPBE": -7.1}, "spread_in_decades": 6.1, "rate_over_that_with_D_for_every_moving_H": 2.7}, "reverse at 400 °C": {"log10_per_second": {"HSE06": -0.3, "HISS": -2.3, "r²SCAN": 0.5, "r²SCAN+rVV10": 0.6, "RPBE": 1.3}, "spread_in_decades": 3.6, "rate_over_that_with_D_for_every_moving_H": 1.9}}, "electrons_in_HSE06": {"gap of Si, eV": 1.13, "start": {"iao_charges": {"H258": 0.01, "H259": -0.01, "Si5": 0.56, "Si128": -0.15}}, "top": {"iao_charges": {"H258": 0.06, "H259": -0.13, "Si5": 0.72, "Si128": -0.18}, "localised orbitals over the valence edge of Si": [{"eV": -0.25, "spin": "both", "filling": 1.0, "largest_shares": {"Si111": 0.1, "H259": 0.09, "Si128": 0.07, "Si5": 0.06}}]}, "end": {"iao_charges": {"H258": -0.08, "H259": -0.16, "Si5": 0.65, "Si128": 0.01}}}, "ends_in_HSE06": {"start": [{"atom": "H258", "bonds_angstrom": {"H259": 0.743}}, {"atom": "H259", "bonds_angstrom": {"H258": 0.743}}, {"atom": "Si5", "bonds_angstrom": {"O226": 1.639, "Si111": 2.43, "Si128": 2.452, "Si120": 2.482}, "bond_angles_degrees": [98.7, 107.6, 111.4, 112.3, 112.7, 113.3]}, {"atom": "Si128", "bonds_angstrom": {"Si131": 2.337, "Si119": 2.349, "Si114": 2.387, "Si5": 2.452}, "bond_angles_degrees": [94.8, 98.5, 105.1, 108.2, 113.0, 137.1]}], "end": [{"atom": "H258", "bonds_angstrom": {"Si128": 1.494}}, {"atom": "H259", "bonds_angstrom": {"Si5": 1.482}}, {"atom": "Si5", "bonds_angstrom": {"H259": 1.482, "O226": 1.641, "Si120": 2.389, "Si111": 2.403}, "bond_angles_degrees": [92.0, 94.5, 108.1, 114.2, 115.7, 124.5]}, {"atom": "Si128", "bonds_angstrom": {"H258": 1.494, "Si131": 2.299, "Si114": 2.36, "Si119": 2.367}, "bond_angles_degrees": [93.4, 105.1, 111.7, 112.7, 115.1, 117.5]}]}, "near_atoms_in_HSE06_angstrom": {"start": {"H259": [0.0, -0.85, 1.26], "H258": [0.27, -0.5, 1.86], "Si5": [1.08, 1.1, -0.97], "O226": [0.95, 1.63, 0.57], "Si120": [-1.08, 1.16, -2.19], "O215": [-1.57, 2.03, 1.3], "Si128": [2.15, -1.1, -1.07], "O183": [-1.43, -2.67, 0.64], "Si153": [-0.05, 2.6, 1.38], "O256": [-2.62, 0.72, -1.62], "Si119": [0.45, -2.26, -2.22], "Si109": [-0.26, -0.51, -3.61], "Si161": [-1.6, -2.86, 2.25], "O191": [2.13, -2.87, 1.76], "O247": [-2.25, -1.58, 2.98], "O207": [1.19, 0.49, 3.83], "O225": [0.59, 2.75, 2.85], "Si111": [2.83, 2.41, -2.05], "Si131": [3.03, -2.65, 0.44], "O189": [-0.17, -3.2, 2.92], "O211": [-0.04, 4.07, 0.75], "Si170": [1.74, 1.99, 3.69], "Si154": [1.41, -3.15, 3.17], "O202": [3.18, 1.9, 2.96], "Si107": [-1.36, 3.24, -3.31], "Si114": [4.16, -0.9, -2.34], "O235": [1.71, -2.03, 4.28], "Si102": [3.48, 0.84, -3.68], "Si91": [1.61, 0.16, -4.91], "O221": [4.48, -2.13, 0.96], "Si163": [1.47, -0.61, 4.97], "Si110": [1.08, -4.07, -3.56], "Si123": [3.39, -4.78, -0.72], "Si104": [4.73, -2.84, -3.53]}, "top, those over 0.1 Å from the start": {"H259": [0.0, 0.0, 0.0], "H258": [1.04, -0.39, -0.24], "Si5": [0.82, 1.16, -0.87], "O226": [0.94, 2.05, 0.49], "O215": [-1.6, 1.94, 1.35], "Si128": [2.28, -1.32, -1.12], "Si153": [-0.16, 2.69, 1.48], "Si161": [-1.6, -2.76, 2.23], "O247": [-2.25, -1.47, 2.96], "Si111": [2.78, 2.34, -1.99], "Si131": [3.1, -2.82, 0.45], "O189": [-0.18, -3.07, 2.92], "O211": [-0.43, 4.2, 1.02], "O221": [4.53, -2.25, 0.98], "Si123": [3.43, -4.94, -0.69]}, "end, those over 0.1 Å from the start": {"H259": [1.32, 0.15, -1.54], "H258": [2.12, -0.64, 0.24], "Si5": [0.85, 1.49, -1.13], "O226": [0.75, 1.53, 0.51], "Si120": [-1.24, 1.31, -2.28], "O215": [-1.66, 2.1, 1.4], "Si128": [2.38, -1.6, -0.87], "O256": [-2.72, 0.83, -1.62], "Si119": [0.47, -2.24, -2.11], "Si109": [-0.28, -0.47, -3.51], "O191": [2.44, -3.14, 1.89], "O207": [1.25, 0.39, 3.78], "Si111": [2.81, 2.55, -2.04], "Si131": [3.31, -3.17, 0.53], "O189": [-0.02, -3.07, 2.77], "Si154": [1.52, -3.23, 3.2], "Si107": [-1.47, 3.33, -3.42], "O235": [1.83, -2.12, 4.32], "Si102": [3.4, 0.86, -3.58], "O221": [4.74, -2.49, 0.94], "Si123": [3.53, -5.2, -0.66]}}, "run_times": ["r²SCAN relaxation in our DFT code (257 atoms): 65 s on 16 vCPUs (AMD EPYC).", "r²SCAN single point with a search for lower states in our DFT code, 5 runs (256 to 258 atoms): 102 to 113 s each on 16 vCPUs (AMD EPYC).", "sketches of the reaction's routes from a model of springs: 3 s on 2 vCPUs (AMD EPYC).", "searches for saddles and their ends with a learned potential, and not DFT (258 atoms): 21 s on one shared H100.", "r²SCAN single point in our DFT code, 2 runs (258 atoms): 31 s each on 16 vCPUs (AMD EPYC).", "r²SCAN relaxation of a reaction's end in our DFT code, 5 runs (256 to 258 atoms): 71 to 337 s each on 16 vCPUs (AMD EPYC).", "r²SCAN elastic band in our DFT code (258 atoms): 1,016 s on 16 vCPUs (AMD EPYC).", "HSE06 relaxation in our DFT code (257 atoms): 22 s on one H200.", "HSE06 single point with a search for lower states in our DFT code, 5 runs (256 to 258 atoms): 33 to 38 s each on one H200.", "HSE06 relaxation of a reaction's end in our DFT code, 3 runs (256 to 258 atoms): 200 to 257 s each on 16 vCPUs (AMD EPYC).", "HSE06 elastic band in our DFT code (258 atoms): 2,225 s on 32 vCPUs (AMD EPYC).", "HISS single point with a search for lower states in our DFT code, 5 runs (256 to 258 atoms): 46 to 66 s each on one H200.", "RPBE single point with a search for lower states in our DFT code, 5 runs (256 to 258 atoms): 63 to 91 s each on 16 vCPUs (AMD EPYC).", "r²SCAN+rVV10 single point with a search for lower states in our DFT code, 5 runs (256 to 258 atoms): 85 to 157 s each on 16 vCPUs (AMD EPYC).", "r²SCAN displacements of hydrogen in our DFT code, 3 runs (258 atoms): 213 to 318 s each on 16 vCPUs (AMD EPYC)."]}